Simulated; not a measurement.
{"formula": "Mg3B7O13Br", "space_group": "F-43c", "property": "effective masses", "method": {"name": "r²SCAN without spin–orbit coupling or phonons, as the bare bands' conductivity masses, averaged over each edge's carriers at 300 K", "program": "The DFT code and BoltzTraP2 26.3.1", "known_error": "We have no test on bands as narrow as its holes', whose masses depend strongly on the functional, and whose real carriers often hop as small polarons, while in our tests the electrons' masses of 12 semiconductors were 8% off HSE06's."}, "notes": ["The distance to the next band is the least at one k-point, among the states within 0.1 eV of the edge.", "Coordinates of k are in the reciprocal axes of the conventional cell.", "The remaining notes are on the crystal's structure and ground state.", "The gap in r²SCAN is typically 20 to 30% too narrow, by our tests."], "structure": {"cell": {"a": 12.076}, "sites": [["Mg", "24c", 0, 0.25, 0.25], ["B", "24d", 0.25, 0, 0], ["B", "32e", 0.0803, 0.0803, 0.0803], ["O", "8a", 0, 0, 0], ["O", "96h", 0.0199, 0.0978, 0.1806], ["Br", "8b", 0.25, 0.25, 0.25]], "relaxed_in": "r²SCAN", "starting_structure": "a calculated one from the Materials Project"}, "values": {"electron_mass_mₑ": 0.58, "electron_density_of_states_mass_mₑ": 0.57, "effective_density_of_conduction_states_at_300_K_per_cm3": 1.1e+19, "conduction_bottom_at": "Γ", "distance_to_the_next_conduction_band_eV": 0.98, "hole_mass_mₑ": 14, "hole_density_of_states_mass_mₑ": 22, "effective_density_of_valence_states_at_300_K_per_cm3": 2.6e+21, "valence_top_at": "near k = (0.2, 0.2, 0.07)", "distance_to_the_next_valence_band_eV": 0.0}, "ground_state": {"method": "r²SCAN", "program": "dft", "energy_above_hull_meV_per_atom": 0, "magnetic_order": "none"}, "run_times": {"this_property": ["r²SCAN single point with band energies, 5 runs (48 atoms, 3×3×3 k-mesh): from 11 s (bands at 10 k-points) to 5.7 min (bands at 320 k-points) on 16 vCPUs, summing to 11 min.", "r²SCAN single point with band energies (48 atoms, 3×3×3 k-mesh, bands at 1 k-point): 24 s on 4 vCPUs (Intel Xeon).", "BoltzTraP2, band interpolation and Boltzmann transport (48 atoms, 15 bands, 77 irreducible k-points): 5 s on 4 vCPUs (AMD EPYC).", "Together these used 3.1 vCPU-hours."]}}